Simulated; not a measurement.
{"material": "amorphous Hf₅₀La₃₄Al₁₆ oxynitride with 21% N", "nominal_atomic_percent": {"Al": 6.19, "Hf": 19.35, "La": 13.16, "N": 12.87, "O": 48.42}, "how_its_cells_were_made": "The learned potential PET-MAD-S 1.6 cooled 6 melts of about 100 atoms (starting temperature 4400 to 4500 K) at 96 to 99 K/ps, with its pressure corrected to DFT's, to 45% of their starting temperature, and then to 300 K in a few ps. VASP, in r²SCAN+rVV10 without spin, then relaxed each glass's atoms and volume at 0 K. Springs kept the hot anions from pairing. So fast a quench leaves more disorder than a real glass has, and the composition may really crystallise or unmix.", "cells": 6, "density": {"method": "The volume that VASP's r²SCAN+rVV10 gave after the learned potential's quench.", "known_error": "It was 4% from the measured density (root mean square) in 45 oxide glasses and dense films.", "g_per_cm3": 7.54}, "thermal_conductivity": {"method": "Calculated by the harmonic theory of Allen and Feldman, in r²SCAN+rVV10 without spin, by our plane-wave PAW DFT code. That relaxed each cell's atoms again at its volume, to 0.003 eV/Å, and found its force constants by perturbation theory, at 500 eV and Γ. They were interpolated to 4×4×4 wavevectors, with the long-ranged forces of the Born charges. A mode's diffusivity sums its couplings to the others by the heat flux, and we gave that sum's delta function a Gaussian's standard deviation of 1 to 1.1 meV, which is four spacings of the lower half of the modes. The modes have Bose–Einstein statistics, and the structure is frozen at every temperature. Anharmonicity, the long free paths of sound waves, any electrons' heat and a film's interfaces are left out.", "known_error": "It usually reads low, and it failed its check on films. For about 55 bulk oxide glasses at room temperature, it gave a median 0.8 of the measured value, and 0.65 to 1.1 for eight in ten. About a quarter of those were measured as diffusivities, which we multiplied by our own heat capacities. For 19 oxide and nitride films the median was 0.8 too, but that range was 0.5 to 1.6, and it predicted the changes between one laboratory's films no better than assuming none. In–Zn and In–Ga–Zn oxides read 0.45 to 0.75, and no oxide of Hf or Zr could be checked. Other temperatures are nearly unchecked, and the cold values can be much lower still, as Si₃N₄'s was at 100 K.", "numerical_tests": "In tests on three to fourteen oxide cells each, other k-points, a higher cutoff or HSE06 moved the value at 300 K by under 2%. Twice the atoms moved Al₂O₃'s by 2%, and SiO₂'s by −1 ± 8%. VASP's force constants, with our own sum, agreed within 3% in two cells.", "at_300_k_w_per_m_k": 0.744, "its_standard_error_over_the_cells": 0.01, "by_cell_at_300_k_w_per_m_k": {"1": 0.74, "2": 0.74, "3": 0.748, "4": 0.756, "5": 0.703, "6": 0.779}, "thermal_diffusivity_at_300_k_mm2_per_s": 0.329, "by_temperature_w_per_m_k": {"100 K": 0.387, "150 K": 0.521, "200 K": 0.621, "250 K": 0.693, "300 K": 0.744, "400 K": 0.808, "500 K": 0.844, "600 K": 0.865}}, "minimum_thermal_conductivity": {"method": "Cahill and Pohl's formula, for comparison, with the speeds of sound from Voigt's averages of VASP's r²SCAN+rVV10 elastic constants. For those a learned potential proposed how the ions follow a strain.", "known_error": "For about 75 oxides and nitrides, the value at 300 K was a median 1.0 times the measured one, and 0.7 to 1.6 for eight in ten. Such cells' Young's moduli average about a fifth under the measured ones, so the speeds are probably a tenth low.", "longitudinal_and_transverse_speeds_km_per_s": [4.8, 2.43], "at_300_k_w_per_m_k": 0.84, "at_high_temperature_w_per_m_k": 0.92}, "thermodynamics": {"method": "Our harmonic sums over the same r²SCAN+rVV10 modes of our DFT code, at constant volume.", "known_error": "They weren't checked against measurements. They leave out anharmonicity, expansion, the glass transition and the configurational entropy.", "heat_capacity_j_per_g_k": {"100 K": 0.136, "150 K": 0.196, "200 K": 0.242, "250 K": 0.276, "300 K": 0.3, "400 K": 0.332, "500 K": 0.35, "600 K": 0.361}, "vibrational_entropy_at_300_k_j_per_k_and_mole_of_atoms": 21.7, "zero_point_energy_mev_per_atom": 64.6}, "vibrations": {"method": "Our sums over the same harmonic r²SCAN+rVV10 modes and Allen–Feldman diffusivities of our DFT code, with the cells pooled. A participation ratio is 1 where all atoms share a mode's energy equally.", "known_error": "They weren't checked against measurements. In four cells of various glasses, VASP's wavenumbers agreed within about 5 cm⁻¹ (root mean square). So small a cell describes the lowest band poorly, and overstates a localised mode's participation ratio.", "columns": ["per cent of the modes", "their mean diffusivity in mm²/s", "per cent of the conductivity at 300 K", "their mean participation ratio at Γ", "per cent of the infrared intensity at Γ, by the Born charges of every cell"], "by_wavenumber_per_cm": {"0 to 50": [2.3, 0.751, 6.7, 0.18, 0.2], "50 to 100": [9.9, 0.454, 17.5, 0.23, 1.2], "100 to 150": [11.3, 0.375, 16.2, 0.27, 2.4], "150 to 200": [9.6, 0.298, 10.7, 0.33, 5.1], "200 to 250": [7.6, 0.228, 6.2, 0.34, 7.0], "250 to 300": [7.1, 0.253, 6.1, 0.32, 10.0], "300 to 350": [7.1, 0.293, 6.7, 0.32, 14.7], "350 to 400": [6.9, 0.317, 6.6, 0.32, 10.9], "400 to 450": [6.4, 0.331, 6.0, 0.3, 10.6], "450 to 500": [6.2, 0.299, 4.8, 0.3, 7.8], "500 to 550": [5.7, 0.29, 4.0, 0.27, 6.8], "550 to 600": [4.5, 0.295, 2.9, 0.25, 6.2], "600 to 650": [3.7, 0.295, 2.1, 0.23, 5.1], "650 to 700": [3.4, 0.26, 1.5, 0.22, 3.5], "700 to 750": [3.2, 0.214, 1.1, 0.16, 3.4], "750 to 800": [2.5, 0.154, 0.5, 0.13, 2.0], "800 to 850": [1.9, 0.097, 0.2, 0.08, 2.2], "850 to 900": [0.6, 0.057, 0.0, 0.03, 0.8], "900 to 950": [0.1, 0.02, 0.0, 0.02, 0.1]}}, "dielectric_response": {"method": "Perturbation theory in r²SCAN+rVV10 by our DFT code, on a shifted 2×2×2 mesh, with the ions' part from the harmonic modes at Γ. One soft mode can dominate that part in a cell, so these are medians over every cell.", "known_error": "These weren't themselves checked against measurements. In 356 oxide cells both constants were a median 2% above those of a method in VASP, whose static constant erred by about 25% against measured oxides. That one was 1.6 to 1.8 times too high for five of nine films with much La or Zr, and only 0.4 to 0.6 of the four highest measured constants, those of Nb₂O₅, SrTa₂O₆, LaLuO₃ and a bismuth borate.", "electronic_dielectric_constant": 4.62, "static_dielectric_constant": 22.5, "mean_born_charges_e": {"Al": 2.77, "Hf": 4.59, "La": 4.23, "N": -3.0, "O": -2.53}}, "run_times": ["r²SCAN+rVV10 relaxation, perturbation theory with a field and Allen–Feldman sums in our DFT code, 6 runs (98 to 103 atoms): 759 to 918 s each on 16 vCPUs (AMD EPYC)."]}